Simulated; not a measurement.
{"formula": "Sr2BiMnS5", "space_group": "Cmc2_1", "property": "orbital make-up of the electronic states", "method": {"name": "r²SCAN, with Löwdin's projections of the states", "program": "our DFT code", "known_error": "In our tests on 61 crystals, our DFT code and VASP agreed within 0.05 eV on a centre and 1 point on a share nine times in ten, but another choice of orbitals often changes a share by 10 to 60% of itself, and typically moves a centre by 0.1 eV, or by 0.3 for an early metal's d and 0.7 for a metal's p."}, "notes": ["Our DFT code projects the states on free atoms' orbitals, made orthogonal by Löwdin's method, and our own script averages over energy, so counts and shares are approximate.", "A shell's centre is the mean energy of the middle 80% of its filled states, over all its element's atoms, and its marks are the means around their 10% and 90% points. Its count includes its share of the bonds, so a formally empty shell has one too.", "Energies are from the valence-band top, and states are counted down to −12 eV, or −17 for Bi 6s, Bi 6p and S 3p. A shell may have gaps between its marks, so its centre is a mean and needn't be a level. Weight in a distant band can pull a mark far out, and the centre too.", "The shares of the highest filled and the lowest empty state are means over any states that are degenerate with them. Those within 0.3 eV can differ, since a flatter band nearby can outweigh that state.", "The rest of the states lies in shells that aren't named, such as most elements' outer s, or in no orbital, as between the atoms. Most metals' empty p shells aren't projected on, so their neighbours' counts and shares take in part of that weight.", "The empty d shell of Sr is projected on for the shares, and not for the counts.", "The d shell of Sr is wide enough to take in part of the neighbours' states, so its weight in the filled states can be too high.", "These states are calculated without spin–orbit coupling, which would split Bi 6p.", "The remaining notes are on the crystal's structure and ground state.", "Without spin–orbit coupling, the gap in r²SCAN of a compound of Pb, Bi or Po can be far wider than the real one, as it is in PbTe and Bi₂Te₃.", "r²SCAN can choose the wrong magnetic order, or give one to a crystal that really has none."], "caution": "The crystal's structure or ground state is in some doubt; see the notes after the results.", "structure": {"cell": {"a": 4.078, "b": 17.623, "c": 12.316}, "sites": [["Sr", "4a", 0, 0.1162, 0], ["Sr", "4a", 0, 0.1253, 0.3491], ["Bi", "4a", 0, 0.1978, 0.6526], ["Mn", "4a", 0, 0.4538, 0.2583], ["S", "4a", 0, 0.0152, 0.6784], ["S", "4a", 0, 0.2942, 1.0001], ["S", "4a", 0, 0.3278, 0.3187], ["S", "4a", 0, 0.3436, 0.6739], ["S", "4a", 0, 0.4948, 0.9222]], "relaxed_in": "r²SCAN", "starting_structure": "a calculated one from the Alexandria database"}, "values": {"filled_shells": {"Bi 6s": {"electrons_per_atom": 1.9, "centre_eV": -10.05, "lower_mark_eV": -13.5, "upper_mark_eV": -3.0}, "Bi 6p": {"electrons_per_atom": 2.2, "centre_eV": null, "lower_mark_eV": null, "upper_mark_eV": -2.1}, "Mn 3d": {"electrons_per_atom": 5.3, "centre_eV": -2.72, "lower_mark_eV": -4.1, "upper_mark_eV": -0.6}, "S 3p": {"electrons_per_atom": 5.0, "centre_eV": -2.28, "lower_mark_eV": -4.1, "upper_mark_eV": -0.8}}, "shares_within_0.3_eV_of_the_valence_band_top_percent": {"S 3p": 64, "Mn 3d": 28, "Sr 4d": 3, "Bi 6s": 2, "Bi 6p": 1, "the rest": 3}, "shares_within_0.3_eV_of_the_conduction_band_bottom_percent": {"S 3p": 61, "Mn 3d": 31, "Sr 4d": 2, "the rest": 5}, "shares_of_the_highest_filled_state_percent": {"S 3p": 65, "Mn 3d": 26, "Sr 4d": 3, "Bi 6s": 1, "Bi 6p": 1, "the rest": 3}, "shares_of_the_lowest_empty_state_percent": {"S 3p": 60, "Mn 3d": 31, "Sr 4d": 3, "Bi 6p": 1, "the rest": 6}}, "ground_state": {"method": "r²SCAN", "program": "our DFT code", "energy_above_hull_meV_per_atom": 50, "magnetic_order": "antiferromagnetic"}, "notes_on_the_results": {"notes": ["Part of Bi 6p lies far down, among the s bands, which pull its lower mark down to −12.0 eV, and can pull its centre too, which comes out at −4.38 eV, so neither is given as a value.", "The remaining notes are on the crystal's structure and ground state.", "Against the structure on which the magnetic orders were first compared, the lowest one's relaxation shifts atoms by up to 0.09 Å.", "The ground state's band edges weren't searched for again with spin–orbit coupling, so its gap with that may be too wide."]}, "run_times": {"this_property": ["Our DFT code, r²SCAN single point with density of states, 2 runs (36 atoms, 48 k-points, 245-point k-mesh for the density of states, spin-polarised): 7.5 to 8.0 min each on 16 vCPUs (AMD EPYC).", "Of these, the runs added for the analysis of the shells (methods run: r²SCAN) used 2.0 vCPU-hours.", "Of these, the runs added for the analysis of the band edges (methods run: r²SCAN) used 2.1 vCPU-hours.", "A calculation may also rest on runs that weren't added for it."]}}